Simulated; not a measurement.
{"formula": "Cu2FeZr3S8", "space_group": "R-3m", "property": "Bader charges", "method": {"name": "r²SCAN, with Bader's analysis of the density", "program": "our DFT code", "known_error": "In our tests on over 100 crystals, our DFT code's and VASP's mean charges of an element differed by 0.01 e in the median, and by about 0.3 e at most, in perchlorates, where our DFT code's match a calculation with all the electrons."}, "notes": ["A Bader charge is not an oxidation state: in a salt it's usually smaller, and in an alloy it also counts how the atoms share the space.", "Our own script averages the atoms' charges, and gives any maximum of the density on a bond between two like atoms of a non-metal or metalloid to those atoms.", "The remaining notes are on the crystal's structure and ground state.", "r²SCAN's large moments can open a gap in a chalcogenide or pnictide of Fe, Co or Ni that is really a metal, as FeSe is, though a real gap may also be over twice as wide.", "r²SCAN can choose the wrong magnetic order, or give one to a crystal that really has none."], "values": {"mean_charges_e": {"Cu": 0.62, "Fe": 1.17, "Zr": 2.16, "S": -1.11}, "mean_basin_volumes_Å3": {"Cu": 14.0, "Fe": 10.9, "Zr": 12.5, "S": 25.0}}, "structure": {"cell": {"a": 7.365, "c": 17.657}, "sites": [["Cu", "6c", 0, 0, 0.3803], ["Fe", "3a", 0, 0, 0], ["Zr", "9d", 0.5, 0, 0.5], ["S", "6c", 0, 0, 0.2496], ["S", "18h", 0.1612, 0.8388, 0.0829]], "relaxed_in": "r²SCAN", "starting_structure": "a calculated one from the Materials Project"}, "ground_state": {"method": "r²SCAN", "program": "our DFT code", "energy_above_hull_meV_per_atom": 14, "magnetic_order": "antiferromagnetic"}, "run_times": {"this_property": ["Our DFT code, r²SCAN single point with Bader charges (28 atoms, 200 k-points, spin-polarised): 84 s on 16 vCPUs (AMD EPYC)."]}}